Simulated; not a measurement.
{"what": "Modifying a surface, as before an etch: O replaced by 2 Br, on bare rutile GeO₂(110)", "coverage": "2 exchanges in the cell, which is 1.9 per nm², or 1/3 for each (1×1) cell of the unreconstructed face", "series": "The coverage changes, through 1, 2, 3, 4 and 6 in the cell.", "method": "Plane-wave PAW DFT in our DFT code, with a smooth cutoff centred on 570 eV, a Γ-centred 2×2 mesh, a dipole correction, and Gaussian smearing of 0.02 eV, extrapolated to zero. Slabs and gases were relaxed in r²SCAN+rVV10. RPBE, rev-vdW-DF2 and HSE06 are single points on the r²SCAN+rVV10 structures and lattice, and of those only rev-vdW-DF2 has dispersion. The cell keeps the untreated lattice, so a modified layer can be strained. Energies have no zero-point, thermal or spin–orbit terms, and none is a barrier. Each slab's energy had a search for lower electronic states, spin-polarised ones included (a lighter one in HSE06). Each gas is the lowest of a few shapes, in each functional's own lowest spin, which needn't be the measured ground state.", "starting_surface": "Ge₄₈O₉₆, over 107.1 Å². The slab was cut from the bulk crystal, with 4 trilayers, of which the lowest 2 are held. Its back is bare and relaxed. Binding on this face changes with the number of layers. On the bare slab, split water is bound about 0.1 eV (7%) more weakly than with five or six.", "search": "Basin hopping with short anneals, on the learned potentials PET-MAD-XS and PET-MAD-S (1.6), which have no spin, tried 5,952 structures, with the added atoms on the surface, in its bonds and beneath it. From the lowest, 200 more were tried on another learned potential. The lowest structures with other added elements were also tried here, first on a learned potential. The surface's own atoms could move, but none was added or lost beyond the exchange, which fixes only the net composition. A structure didn't count if a molecule had come off, if two like added atoms had bonded, if one lay among the held atoms, or if it stood over 6 Å above the starting top. DFT calculated 17 of them and relaxed 9, with PET-MAD-S choosing the optimiser's steps. The lowest in this cell needn't be the real surface's form, nor one that it can reach.", "known_errors": "This surface's values haven't been checked against measurements. On elemental metals, r²SCAN+rVV10 overbound 14 measured adatoms by a mean 12% of their bonds (0.41 eV), and RPBE erred by 5%. Against nine measured enthalpies of reactions among main-group gases, the bare electronic energies were off by a mean 2% (0.16 eV) in r²SCAN+rVV10, 8% in RPBE, 5% in rev-vdW-DF2 and 2% in HSE06. Against four of tungsten's fluorides, which also lack spin–orbit coupling, r²SCAN+rVV10 overbound by a mean 7% (0.9 eV). Removal energies haven't been checked against measurements, and aren't etch rates. They can jump by several eV between coverages, with how well the hole heals. Of about 1,600 whose remaining atoms another calculation also reached, a fifth were over 10% lower with the rest in its lowest known form. RPBE's removal energies can be far below the others'. In one test each on Si, TiN and HfO₂, relaxing the slabs in RPBE at its own volume raised them by 1, 5 and 19% (up to 0.65 eV), which closed under a fifth of that difference. A second search, twice as hard and from another seed, ended over 0.05 eV a cell above or below the first in 3 of 78 plain overlayers, and in 33 of 76 rebuilt layers. Those 33 differed by a median 3% of the mean reaction energy (0.04 eV), and four by over 10%. On the same structures and one k-point, VASP differed from our DFT code by a mean 0.7% in both 173 reaction energies (0.01 eV) and 100 removal energies (0.03 eV).", "lowest_structure_in_r²SCAN+rVV10": "The added atoms lie on the surface, and break none of its back bonds.", "reaction_energies_eV (negative is downhill)": [{"reaction": "O(surface) + 2 HBr(g) → 2 Br(surface) + H₂O(g)", "mean_from_the_starting_surface": {"r²SCAN+rVV10": -1.3, "RPBE": -0.41, "rev-vdW-DF2": -1.15, "HSE06": -0.9}, "methods_on_its_sign": "they agree", "mean_from_1_to_2_in_the_cell": {"r²SCAN+rVV10": -1.28, "RPBE": -0.37, "rev-vdW-DF2": -1.13, "HSE06": -0.86}}, {"reaction": "O(surface) + Br₂(g) → 2 Br(surface) + 1/2 O₂(g)", "mean_from_the_starting_surface": {"r²SCAN+rVV10": 0.14, "RPBE": 1.0, "rev-vdW-DF2": 0.39, "HSE06": 0.63}, "methods_on_its_sign": "they agree"}], "taking_off_an_atom": {"about": "The energy to take one atom of the surface into the gas, alone or with ligands from within 5 Å. PET-MAD-S ranked up to 12 unlike atoms that have enough within that reach, mostly with only their own and the nearest others, and DFT relaxed what the easiest of those left behind. That had no further search, so each value is an upper bound on its reaction's energy in this cell. A lone atom was taken from a modified site. Bonds and moves are net changes, since a like atom can drop into the hole. Only these products were tried.", "from_this_surface": [{"leaves_as": "GeBr₄(g)", "its_unpaired_electrons_in_r²SCAN+rVV10": 0, "energy_eV": {"r²SCAN+rVV10": 3.09, "RPBE": -0.43, "rev-vdW-DF2": 2.27, "HSE06": 1.45}, "methods_on_the_sign": "they disagree, though the two with dispersion agree", "bonds_cut": {"Ge–O": 6, "Ge–Br": 6}, "net_bonds_gained_by_the_rest": {"Ge–O": 2}, "its_ligands": "It had none of its 4 ligands, and took 4 from other atoms.", "atoms_tried": 1, "largest_move_of_the_rest_Å": 2.84}]}, "the_modified_layer": {"about": "All in r²SCAN+rVV10, as means over each group. For the surface's own atoms, two numbers are the values before and after the modification. Bonds are judged by distance. A back bond joins two of the starting surface's atoms, other than H and terminal groups, and counts as broken once it's 25% longer or another atom has gone into it. ICOHP (more negative for a stronger covalent bond, and not a bond energy) and the bond order ICOBI come from our DFT code's own, still provisional projection, and compare only between bonds of the same elements. Bader's charges are left out where their basins are in doubt. Löwdin's depend on the projection, and show only trends.", "added_atoms": [{"atoms": "2 Br, bonded to 1 Ge", "height_over_those_Å": 2.33, "Bader_charge_e": -0.45, "Löwdin_charge_e": -0.2, "Br–Ge": {"length_Å": 2.331, "ICOHP_eV": -5.92, "ICOBI": 0.83}}, {"atoms": "2 Br, bonded to 2 Ge", "height_over_those_Å": 1.95, "Bader_charge_e": -0.41, "Löwdin_charge_e": -0.03, "Br–Ge": {"length_Å": 2.48, "ICOHP_eV": -3.88, "ICOBI": 0.53}}], "lowest_and_highest_added_atom_over_the_starting_top_Å": [0.77, 1.27], "mean_distance_to_the_nearest_like_added_atom_Å": {"Br": 4.25}, "the_surface's_atoms": [{"atoms": "6 Ge, bonded to 1 Br of the added atoms", "rise_Å": 0.06, "Bader_charge_e": [2.54, 2.42], "change_of_Löwdin_charge_e": -0.16, "back_bonds_an_atom": {"before": 5.7, "kept": 5.0, "lost_in_the_exchange": 0.7}, "kept_back_bonds": {"to": "O", "length_Å": [1.907, 1.909], "ICOHP_eV": [-5.55, -5.47], "ICOBI": [0.529, 0.52]}}], "broken_back_bonds_in_the_cell": 0}, "levels_eV": {"about": "The edges are the highest filled and lowest empty levels on the mesh, from the vacuum over the top face. The whole slab's are often states of its untreated back, so the upper half's take only levels with a third or more of their weight above about the starting slab's middle, and can jump by 1 eV or more as a level crosses that share. They are a thin slab's, which may be surface states, and aren't the bulk's ionisation energy or electron affinity.", "edges": {"r²SCAN+rVV10": {"before": {"whole_slab": [-8.27, -5.98], "upper_half": [-8.28, -5.98]}, "after": {"whole_slab": [-7.33, -5.7], "upper_half": [-7.33, -5.13]}}, "HSE06": {"before": {"whole_slab": [-9.12, -5.65], "upper_half": [-9.13, -5.65]}, "after": {"whole_slab": [-7.91, -5.36], "upper_half": [-7.91, -4.77]}}}, "rise_of_the_vacuum_level_over_the_held_atoms'_potential": {"r²SCAN+rVV10": -0.17, "RPBE": -0.14, "rev-vdW-DF2": -0.23, "HSE06": -0.19}}, "other_structures": {"others_that_r²SCAN+rVV10_relaxed_to_within_0.01_to_0.2_eV_a_cell": 2}, "structure": {"about": "Relaxed in r²SCAN+rVV10, in Cartesian Å, and without its 102 deepest atoms.", "cell": [[10.619, 0.0, 0.0], [3.333, 10.083, 0.0], [0.0, 0.0, 31.0]], "added": ["Br 2.82 5.88 15.20", "Br 6.46 0.84 15.20", "Br 2.33 1.68 14.70", "Br 9.30 6.72 14.70"], "others": ["O 6.96 5.03 13.91", "O 13.94 10.07 13.91", "O 4.66 3.37 13.87", "O 11.64 8.41 13.87", "Ge 2.84 5.89 12.87", "Ge 6.48 0.85 12.87", "Ge 5.82 4.21 12.82", "Ge 12.80 9.25 12.82", "Ge 1.08 0.78 12.77", "Ge 8.06 5.82 12.77", "O 10.64 2.42 12.75", "O 7.00 7.46 12.75", "O 9.28 4.30 12.75", "O 5.64 9.34 12.75", "Ge 3.56 2.58 12.73", "Ge 10.54 7.62 12.73", "O 2.31 4.05 12.69", "O 9.29 9.09 12.69", "O 11.55 5.97 12.69", "O 4.57 0.93 12.69", "O 8.36 0.75 12.68", "O 4.72 5.79 12.68", "O 6.98 2.67 12.68", "O 3.34 7.71 12.68", "Ge 8.79 2.52 12.43", "Ge 5.14 7.56 12.43", "Ge 11.12 4.20 12.42", "Ge 7.48 9.24 12.42", "O 2.31 1.67 11.61", "O 9.28 6.71 11.61", "O 0.00 0.00 11.45", "O 6.98 5.04 11.45", "O 4.66 3.37 11.45", "O 11.64 8.41 11.45", "O 6.47 0.84 10.74", "O 2.82 5.88 10.74", "O 11.10 4.19 10.64", "O 7.46 9.23 10.64", "O 8.82 2.54 10.64", "O 5.18 7.58 10.64"]}, "run_times": ["r²SCAN+rVV10 relaxation of the starting surface in our DFT code, with other functionals' single points (144 atoms): 1,311 s on 16 vCPUs (Intel Xeon).", "r²SCAN+rVV10 relaxations of a gas in our DFT code, with other functionals' single points, 5 runs (2 to 5 atoms): 87 to 800 s each on 8 vCPUs (AMD EPYC).", "relaxations with the treatment undone, on the learned potential PET-MAD-S (1.6): 123 s on 16 vCPUs (Intel Xeon 6975P-C).", "HSE06 single points in our DFT code, from r²SCAN+rVV10's states, 2 runs (144 to 146 atoms): 51 to 70 s each on one H100.", "basin hopping on the learned potentials PET-MAD-XS and PET-MAD-S (1.6), 2 runs (146 atoms): 1,141 to 1,634 s each on 16 vCPUs (AMD EPYC).", "random changes to structures, with no calculation: 13 s on 4 vCPUs (AMD EPYC).", "relaxations with a learned potential, and not DFT, 3 runs (146 atoms): 2 to 9 s each on one shared H100.", "r²SCAN+rVV10 relaxations of a coverage's candidates in our DFT code, with other functionals' single points (146 atoms): 3,630 s on 16 vCPUs (Intel Xeon 6975P-C).", "r²SCAN+rVV10 relaxations of the surfaces that products leave behind, in our DFT code, with other functionals' single points (141 atoms): 970 s on 16 vCPUs (AMD EPYC 9755)."]}